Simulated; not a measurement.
{"formula": "Mg8Zn", "space_group": "I4/mmm", "property": "orbital make-up of the electronic states", "method": {"name": "r²SCAN, with Löwdin's projections of the states", "program": "our DFT code", "known_error": "In our tests on 61 crystals, our DFT code and VASP agreed within 0.05 eV on a centre and 1 point on a share nine times in ten, but another choice of orbitals often changes a share by 10 to 60% of itself, and typically moves a centre by 0.1 eV, or by 0.3 for an early metal's d and 0.7 for a metal's p."}, "notes": ["Our DFT code projects the states on free atoms' orbitals, made orthogonal by Löwdin's method, and our own script averages over energy, so counts and shares are approximate.", "A shell's centre is the mean energy of the middle 80% of its filled states, over all its element's atoms, and its marks are the means around their 10% and 90% points. Its count includes its share of the bonds, so a formally empty shell has one too.", "In our tests against measurement (in arXiv:1505.05245 and arXiv:2007.11150), r²SCAN put the d states of Zn and Cd 1.6 to 3.2 eV too high.", "Energies are from the Fermi level, and states are counted down to −17 eV. A shell may have gaps between its marks, so its centre is a mean and needn't be a level. Weight in a distant band can pull a mark far out, and the centre too.", "Densities of states are of both spins, and are converged to about 5%, except beside narrow peaks and in dips. Those at the Fermi level are averaged over about 0.1 eV, so beside a steep edge they take in its tail."], "caution": "Some of these results are doubtful; see the notes after them.", "structure": {"cell": {"a": 9.344, "c": 4.404}, "sites": [["Mg", "8h", 0.3385, 0.3385, 0], ["Mg", "8i", 0.3273, 0, 0], ["Zn", "2a", 0, 0, 0]], "relaxed_in": "r²SCAN", "starting_structure": "a calculated one from the Alexandria database"}, "values": {"filled_shells": {"Zn 3d": {"electrons_per_atom": 10.0, "centre_eV": -7.36, "lower_mark_eV": -7.4, "upper_mark_eV": -7.3}}, "states_at_the_fermi_level_per_eV_per_atom": 0.4, "mean_states_per_eV_per_atom_in_ranges_from_the_fermi_level": {"−1.5 to 0 eV": 0.37, "−0.3 to 0 eV": 0.42, "0 to 0.3 eV": 0.4, "0 to 1.5 eV": 0.4}, "shares_at_the_fermi_level_percent": {"the rest": 100}, "states_at_the_fermi_level_per_eV_per_atom_of_its_element": {"Zn 3d": 0.005}}, "ground_state": {"method": "r²SCAN", "program": "our DFT code", "energy_above_hull_meV_per_atom": 42, "magnetic_order": "none"}, "notes_on_the_results": {"notes": ["Within 1.5 eV of the Fermi level the density of states, per eV and atom and averaged over about 0.1 eV, is highest (0.48) at +1.30 eV. Within 1.5 eV of the Fermi level it is lowest (0.33) at −1.40 eV.", "The rest of the states lies in shells that aren't named, such as most elements' outer s, or in no orbital, as between the atoms. At the Fermi level it is so large that the named shells are a poor description. Most metals' empty p shells aren't projected on, so their neighbours' counts and shares take in part of that weight."]}, "run_times": {"this_property": ["Our DFT code, r²SCAN single point with density of states (9 atoms, 9×9×9 k-mesh, 17×17×17 k-mesh for the density of states): 27 s on 16 vCPUs (AMD EPYC)."]}}